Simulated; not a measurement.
{"formula": "Ni4AuZn3", "space_group": "Pmma", "property": "orbital make-up of the electronic states", "method": {"name": "r²SCAN, with Löwdin's projections of the states", "program": "our DFT code", "known_error": "In our tests on 61 crystals, our DFT code and VASP agreed within 0.05 eV on a centre and 1 point on a share nine times in ten, but another choice of orbitals often changes a share by 10 to 60% of itself, and typically moves a centre by 0.1 eV, or by 0.3 for an early metal's d and 0.7 for a metal's p."}, "notes": ["Our DFT code projects the states on free atoms' orbitals, made orthogonal by Löwdin's method, and our own script averages over energy, so counts and shares are approximate.", "A shell's centre is the mean energy of the middle 80% of its filled states, over all its element's atoms, and its marks are the means around their 10% and 90% points. Its count includes its share of the bonds, so a formally empty shell has one too.", "In our tests against measurement (in arXiv:1505.05245 and arXiv:2007.11150), r²SCAN put the d states of Zn and Cd 1.6 to 3.2 eV too high.", "Energies are from the Fermi level, and states are counted down to −12 eV, or −17 for Zn 3d. A shell may have gaps between its marks, so its centre is a mean and needn't be a level. Weight in a distant band can pull a mark far out, and the centre too.", "Densities of states are of both spins, and are converged to about 5%, except beside narrow peaks and in dips. Those at the Fermi level are averaged over about 0.1 eV, so beside a steep edge they take in its tail.", "The rest of the states lies in shells that aren't named, such as most elements' outer s, or in no orbital, as between the atoms. Most metals' empty p shells aren't projected on, so their neighbours' counts and shares take in part of that weight.", "These states are calculated without spin–orbit coupling, which would split Au 5d."], "values": {"filled_shells": {"Ni 3d": {"electrons_per_atom": 9.0, "centre_eV": -1.51, "lower_mark_eV": -3.3, "upper_mark_eV": -0.6}, "Au 5d": {"electrons_per_atom": 9.7, "centre_eV": -5.2, "lower_mark_eV": -6.7, "upper_mark_eV": -2.4}, "Zn 3d": {"electrons_per_atom": 10.0, "centre_eV": -7.37, "lower_mark_eV": -7.8, "upper_mark_eV": -6.6}}, "states_at_the_fermi_level_per_eV_per_atom": 0.45, "mean_states_per_eV_per_atom_in_ranges_from_the_fermi_level": {"−1.5 to 0 eV": 1.77, "−0.3 to 0 eV": 0.64, "0 to 0.3 eV": 0.4, "0 to 1.5 eV": 0.35}, "shares_at_the_fermi_level_percent": {"Ni 3d": 65, "Au 5d": 4, "Zn 3d": 1, "the rest": 31}, "states_at_the_fermi_level_per_eV_per_atom_of_its_element": {"Ni 3d": 0.59, "Au 5d": 0.15, "Zn 3d": 0.01}}, "structure": {"cell": {"a": 8.347, "b": 5.465, "c": 4.29}, "sites": [["Ni", "4g", 0, 0.2645, 0], ["Ni", "4k", 0.25, 0.2621, 0.3809], ["Au", "2c", 0, 0, 0.5], ["Zn", "2d", 0, 0.5, 0.5], ["Zn", "2e", 0.25, 0, 0.904], ["Zn", "2f", 0.25, 0.5, 0.8934]], "relaxed_in": "r²SCAN", "starting_structure": "a calculated one from the Alexandria database"}, "ground_state": {"method": "r²SCAN", "program": "our DFT code", "energy_above_hull_meV_per_atom": 45, "magnetic_order": "none"}, "notes_on_the_results": {"notes": ["Within 1.5 eV of the Fermi level the density of states, per eV and atom and averaged over about 0.1 eV, is highest (2.99) at −1.00 eV. It stays above half of that from −2.23 to −0.63 eV, which reaches beyond those 1.5 eV. Within 1.5 eV of the Fermi level it is lowest (0.29) at the upper end of that range."]}, "run_times": {"this_property": ["Our DFT code, r²SCAN single point with density of states (16 atoms, 280 k-points, 1,440-point k-mesh for the density of states): 55 s on 16 vCPUs (AMD EPYC)."]}}